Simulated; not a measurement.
{"formula": "La4InBiN", "space_group": "Cmcm", "property": "orbital make-up of the electronic states", "method": {"name": "r²SCAN+rVV10, with Löwdin's projections of the states", "program": "our DFT code", "known_error": "In our tests on 61 crystals, our DFT code and VASP agreed within 0.05 eV on a centre and 1 point on a share nine times in ten, but another choice of orbitals often changes a share by 10 to 60% of itself, and typically moves a centre by 0.1 eV, or by 0.3 for an early metal's d and 0.7 for a metal's p."}, "notes": ["Our DFT code projects the states on free atoms' orbitals, made orthogonal by Löwdin's method, and our own script averages over energy, so counts and shares are approximate.", "A shell's centre is the mean energy of the middle 80% of its filled states, over all its element's atoms, and its marks are the means around their 10% and 90% points. Its count includes its share of the bonds, so a formally empty shell has one too.", "What a shell has below the lowest energy that is counted, as in the 2s bands of N, O and F, is left out, so its count can be short.", "Energies are from the Fermi level, and states are counted down to −12 eV, or −17 for In 5s and Bi 6s. A shell may have gaps between its marks, so its centre is a mean and needn't be a level. Weight in a distant band can pull a mark far out, and the centre too.", "Densities of states are of both spins, and are converged to about 5%, except beside narrow peaks and in dips. Those at the Fermi level are averaged over about 0.1 eV, so beside a steep edge they take in its tail.", "The rest of the states lies in shells that aren't named, such as most elements' outer s, or in no orbital, as between the atoms. Most metals' empty p shells aren't projected on, so their neighbours' counts and shares take in part of that weight.", "The d shell of La is wide enough to take in part of the neighbours' states, so its weight in the filled states and at the Fermi level can be too high.", "The f shell of La is empty in the free atom, so its count is mixed in from other states, and its weight in the filled states and at the Fermi level depends much on the projection.", "These states are calculated without spin–orbit coupling, which would split Bi 6p and In 5p."], "caution": "The crystal's structure or ground state is in some doubt; see the notes after the results.", "structure": {"cell": {"a": 6.953, "b": 17.659, "c": 6.937}, "sites": [["La", "4c", 0, 0.069, 0.25], ["La", "4c", 0, 0.4131, 0.25], ["La", "8d", 0.25, 0.25, 0], ["In", "4c", 0, 0.8871, 0.25], ["Bi", "4c", 0, 0.6091, 0.25], ["N", "4c", 0, 0.2784, 0.25]], "relaxed_in": "r²SCAN+rVV10", "starting_structure": "a calculated one from the Alexandria database"}, "values": {"filled_shells": {"La 5d": {"electrons_per_atom": 1.9, "centre_eV": -2.1, "lower_mark_eV": -4.8, "upper_mark_eV": -0.4}, "La 4f": {"electrons_per_atom": 0.2, "centre_eV": -2.03, "lower_mark_eV": -3.9, "upper_mark_eV": -0.3}, "In 5s": {"electrons_per_atom": 1.2, "centre_eV": -5.31, "lower_mark_eV": -5.7, "upper_mark_eV": -4.5}, "In 5p": {"electrons_per_atom": 2.3, "centre_eV": -1.15, "lower_mark_eV": -2.2, "upper_mark_eV": -0.5}, "Bi 6s": {"electrons_per_atom": 1.6, "centre_eV": -11.01, "lower_mark_eV": -11.2, "upper_mark_eV": -10.9}, "Bi 6p": {"electrons_per_atom": 3.7, "centre_eV": -2.57, "lower_mark_eV": -3.4, "upper_mark_eV": -1.8}, "N 2p": {"electrons_per_atom": 3.8, "centre_eV": -3.34, "lower_mark_eV": -4.3, "upper_mark_eV": -2.2}}, "states_at_the_fermi_level_per_eV_per_atom": 0.73, "mean_states_per_eV_per_atom_in_ranges_from_the_fermi_level": {"−1.5 to 0 eV": 0.56, "−0.3 to 0 eV": 0.46, "0 to 0.3 eV": 1.05, "0 to 1.5 eV": 1.68}, "shares_at_the_fermi_level_percent": {"La 5d": 76, "In 5p": 8, "La 4f": 8, "Bi 6p": 1, "N 2p": 1, "the rest": 5}, "states_at_the_fermi_level_per_eV_per_atom_of_its_element": {"La 5d": 0.97, "La 4f": 0.098, "In 5s": 0.018, "In 5p": 0.43, "Bi 6s": 0.005, "Bi 6p": 0.076, "N 2p": 0.072}}, "ground_state": {"method": "r²SCAN+rVV10", "program": "our DFT code", "energy_above_hull_meV_per_atom": 99, "magnetic_order": "ferromagnetic", "kind_of_order_is_decided_in_this_method": false}, "notes_on_the_results": {"notes": ["Within 1.5 eV of the Fermi level the density of states, per eV and atom and averaged over about 0.1 eV, is highest (6.09) at the upper end of that range. Within 1.5 eV of the Fermi level it is lowest (0.26) at −0.35 eV.", "The remaining notes are on the crystal's structure and ground state.", "The crystal's relaxation moved far from the starting structure.", "The magnetic order is undecided, since the lowest states are too close to rank with confidence. DFT often gives a metal weak moments that the real one lacks, so this one's may not be real."]}, "run_times": {"this_property": ["Our DFT code, r²SCAN+rVV10 single point with density of states, 2 runs (14 atoms, 10×10×10 k-mesh for the density of states, spin-polarised): 3.2 min (648 k-points) and 4.8 min (180 k-points) on 16 vCPUs."]}}